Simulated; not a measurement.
{"formula": "Tl2Cu2PuS4", "space_group": "C2/m", "property": "altermagnetism and spin splitting", "method": {"name": "r²SCAN", "program": "dft", "known_error": "Its classing of a given order agreed with a second analysis for all 137 antiferromagnets in our tests, so it is as sure as the calculated order and structure."}, "notes": ["The values leave out spin–orbit coupling.", "The remaining notes are on the crystal's structure and ground state.", "A partly filled 5f shell has several states in r²SCAN, and a calculation can end in one that is up to 0.1 eV per atom above the lowest, with another gap and another ranking of the magnetic orders.", "The moments on plutonium are the spins alone, without the orbital moment, which opposes the spin and is usually as large or larger. The real moments on plutonium, and their order, may be quite different, or they may vanish. With five 5f electrons plutonium's real moment is about 1 μB at most, and with six it is zero, so a larger spin here doesn't mean a larger real moment.", "r²SCAN puts the filled 5f levels of plutonium too high and the empty ones too low, so the real gap may be much wider than r²SCAN's.", "With spin–orbit coupling a gap in r²SCAN is usually too narrow, so it needn't be nearer the real one than the gap without.", "r²SCAN can choose the wrong magnetic order, or give one to a crystal that really has none."], "values": {"is_altermagnet": false, "largest_spin_moment_within_a_sphere_μB": 4.2}, "structure": {"cell": {"a": 14.315, "b": 3.941, "c": 7.648, "beta": 109.36}, "sites": [["Tl", "4i", 0.139, 0, 0.5701], ["Cu", "4i", 0.318, 0, 0.0149], ["Pu", "2a", 0, 0, 0], ["S", "4i", 0.1987, 0, 0.1672], ["S", "4i", 0.476, 0, 0.227]], "relaxed_in": "r²SCAN", "starting_structure": "a calculated one from the Alexandria database"}, "ground_state": {"method": "r²SCAN", "program": "dft", "energy_above_hull_meV_per_atom": 0, "magnetic_order": "antiferromagnetic"}, "notes_on_the_results": {"notes": ["In the calculated order, spins are opposed in all of the Pu–Pu pairs at 3.94 Å. The real crystal's pattern can be another.", "It isn't an altermagnet, since a translation takes one spin's atoms to the other's, which makes the two spins' bands the same at every k-point. None of the orders that were searched is one."]}}